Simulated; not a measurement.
{"formula": "Ba2LuUO6", "space_group": "Fm-3m", "property": "magnetic ground state among collinear orders", "method": {"name": "r²SCAN+U (U = 1 eV on uranium)", "program": "dft", "known_error": "On oxides and halides of Ce and uranium we have tested it on only two measured magnets, which are too few to give its error."}, "notes": ["The moments are spins alone, and a site's is that within a sphere whose radius is about 0.4 of its atom's shortest bond.", "The values with spin–orbit coupling rest on a further run, with no atom moved and the spins started along c. All the others leave it out. A small change in an actinide's spin doesn't show that the coupling matters little.", "The moments on uranium are the spins alone, without the orbital moment, which opposes the spin and is usually as large or larger. The real moments on uranium, and their order, may be quite different, or they may vanish.", "In our tests on UO₂, CeO₂ and CeF₃, the gap in r²SCAN+U was about 1 to 3 eV too narrow (against the measured gaps in Chen and Kaltsoyannis, J. Phys. Chem. C 126, 11426, 2022; Lukens et al., Chemical Science, 2023; and Itoh et al., Journal of Luminescence, 2009).", "With spin–orbit coupling a gap in r²SCAN+U is usually too narrow, so it needn't be nearer the real one than the gap without."], "caution": "Some of these results are doubtful; see the notes after them.", "structure": {"cell": {"a": 8.672}, "sites": [["Ba", "8c", 0.25, 0.25, 0.25], ["Lu", "4a", 0, 0, 0], ["U", "4b", 0.5, 0.5, 0.5], ["O", "24e", 0.2526, 0, 0]], "relaxed_in": "r²SCAN+U (U = 1 eV on uranium)", "starting_structure": "a calculated one from the Materials Project"}, "values": {"magnetic_order": "antiferromagnetic", "kind_of_order_is_decided_in_this_method": true, "net_moment_μB_per_formula_unit": 0.0, "site_moments_μB": {"U": [0.89, -0.89]}, "with_spin_orbit": {"sizes_of_spin_moments_μB": {"U": 0.83}}, "without_it_on_the_same_k_points": {"sizes_of_spin_moments_μB": {"U": 0.89}}, "list_of_orders": [{"order": "the ground state's order (spins opposed in half of the U–U pairs at 6.13 Å)", "energy_meV_per_magnetic_atom": -0.6}, {"order": "spins opposed in 2/3 of the U–U pairs at 6.13 Å", "energy_meV_per_magnetic_atom": -0.4}, {"order": "parallel spins", "energy_meV_per_magnetic_atom": 0}, {"order": "no moments", "energy_meV_per_magnetic_atom": 856}]}, "ground_state": {"method": "r²SCAN+U", "program": "dft", "energy_above_hull_meV_per_atom": 16}, "notes_on_the_results": {"notes": ["By their coarse meshes of k-points, the list's energies can be several meV off.", "The lowest orders that were compared lie within 1 meV per magnetic atom of each other, so in this method the crystal would order only below about 10 K, if at all, unless other pairs of spins couple more strongly.", "The crystal lies 16 meV per atom above another structure of this formula, one from our own calculations in space group P2_1/c.", "Spins are opposed in half of the U–U pairs at 6.13 Å and in all at 8.67 Å. The spins form alternating (111) layers, 5.0 Å apart. With its spins parallel, the net moment is 1.00 μB per formula unit, which counts the spin outside the spheres too.", "This is the lowest state found from four collinear starts. The list's distances and energies, per U, are from rougher runs with fewer k-points, on the structure relaxed from parallel spins. With the full k-points, and relaxed only where that promised a gain, this state lies 0.6 meV per U below parallel spins. Relaxing this order promised next to no gain, so its structure is the one to which the parallel start relaxed. In the list, the state at +856 is a metal.", "The electrons with a U may settle in several states, and this is the lowest that a search found in this cell."]}}